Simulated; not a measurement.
{"formula": "CaAu8Ga2", "space_group": "C2/m", "property": "optical response and colour of a metal", "method": {"name": "r²SCAN", "program": "dft", "known_error": "In our tests on 21 metals, its reflectance near 633 nm missed the measured one by 4 percentage points in the median, but by 19 to 28 in copper, TiN and AuAl₂, and in an earlier test by 38 in VN."}, "notes": ["The spectrum is that of independent particles, without local fields or spin–orbit coupling. The free electrons' damping isn't calculated, but taken as 0.1 eV. The transitions between bands are smeared by 0.1 eV, and their lifetimes, which would smooth peaks and dips, are left out.", "A reflectance is a flat surface's at normal incidence, and the colour is that of its mirror reflection in daylight. They and ε are means over polarisations. The film is free-standing and has that mean ε, and the sunlight is AM1.5G. The sphere is far smaller than the wavelength, and a value for a range is a mean over photon energy.", "r²SCAN puts the filled d bands of Au too high, so any transitions from them begin too low, in a true metal by some tenths of an eV.", "The lowest plasmon is taken as the first energy at which ε₁ rises through zero with an ε₂ under 2, or under 5 if that zero is sharp."], "caution": "The crystal's structure or ground state is in some doubt; see the notes after the results.", "values": {"unscreened_plasma_energy_of_free_electrons_eV": 5.35, "least_unscreened_plasma_energy_over_polarisations_eV": 4.88, "polarisation_of_plasmon_and_onset": "in the direction in which the crystal conducts best", "lowest_plasmon_eV": null, "interband_onset_eV": null, "reflectance_percent": {"450 nm": 69, "550 nm": 72, "633 nm": 73, "650 nm": 73}, "permittivity_at_633_nm": {"ε1": -17, "ε2": 21}, "interband_ε2": {"0.5 eV": 101, "0.75 eV": 71, "1 eV": 47, "1.25 eV": 36, "1.5 eV": 30, "2 eV": 20, "3 eV": 6.8, "5 eV": 5.4}, "plasmonic_quality_−ε1/ε2_at_633_nm": 0.82, "colour_CIELAB": {"L*": 88, "a*": -1, "b*": 2, "C*": 2}, "sunlight_absorbed_by_an_opaque_piece_percent": 27, "daylight_through_a_10_nm_film_percent": 22, "width_of_hyperbolic_range_eV": 0.0, "absorption_of_a_small_sphere_in_water_um2_per_um3": {"400 to 700 nm": 17, "700 to 1350 nm": 3.3}, "mean_interband_ε2_from_800_to_2500_nm": 53}, "structure": {"cell": {"a": 16.565, "b": 3.646, "c": 7.285, "beta": 113.07}, "sites": [["Ca", "2a", 0, 0, 0], ["Au", "4i", 0.0935, 0, 0.452], ["Au", "4i", 0.1747, 0, 0.9624], ["Au", "4i", 0.331, 0, 0.7308], ["Au", "4i", 0.4525, 0, 0.2802], ["Ga", "4i", 0.2967, 0, 0.322]], "relaxed_in": "r²SCAN", "starting_structure": "a calculated one from the Alexandria database"}, "ground_state": {"method": "r²SCAN", "program": "dft", "energy_above_hull_meV_per_atom": 70, "magnetic_order": "none"}, "notes_on_the_results": {"notes": ["The free electrons' plasma energy is 5.35 eV (5.8 along b, 5.4 at 56° from a and 4.9 at 33° from c). The plasmon is given for light polarised in the direction in which the crystal conducts best. That polarisation's ε₁ first rises through zero at 9.99 eV, but with an ε₂ of 2.1 that is too damped to count as a plasmon. With such a loss a zero counts only if its width is under a fifth of its energy, and this one's width is more than that energy. That polarisation has no plasmon up to 22 eV.", "For light polarised in the direction in which the crystal conducts best, the ε₂ of the transitions between bands is already over 1 at 0.3 eV, the lowest energy that is looked at, so no onset is given.", "At 633 nm, depending on the polarisation, the reflectance runs from 70 to 75%, a contrast of 5 points.", "The absorption of a small sphere of it in water has no strong, clear peak between 0.5 and 5 eV, but rises to 71 μm² per μm³ by 5 eV. The sphere's plasmon needs ε₁ near −3.5 and a small ε₂.", "From 4.54 eV to 6.10 eV, ε₁ is negative for one polarisation and positive for another. But to count as hyperbolic it has to be larger in size than ε₂ in both, and no such range is 0.05 eV wide. Within that stretch it comes nearest at 5.28 eV, where ε is −0.61 + 5.0i along b and 0.59 + 5.7i at 46° from a.", "The remaining notes are on the crystal's structure and ground state.", "Started from a learned potential's guess instead, DFT relaxes the crystal into another form, with space group C2/m and 18.76 Å³ per atom, which is 35 meV per atom lower, and which the energy above the hull doesn't count."]}, "run_times": {"this_property": ["r²SCAN single point with independent-particle optics (11 atoms, 288 k-points, 144-point k-mesh for the optics, 161 bands, k·p interpolation between the k-points): 38 s on 16 vCPUs (AMD EPYC)."]}}